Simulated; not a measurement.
{"formula": "Tl3GeF7", "space_group": "Cm", "property": "spin–orbit splittings at the band edges", "method": {"name": "r²SCAN with spin–orbit coupling", "program": "dft", "known_error": "In our tests on 11 semiconductors with no atom heavier than tellurium, r²SCAN's split-off energies were typically 5% under the measured ones (in Carrier and Wei, arXiv:cond-mat/0403409), while its gaps are usually too narrow, and its spin splittings have had only one test against measurement (Sakano et al., arXiv:1205.3005)."}, "notes": ["The bands, and so the gap, were made self-consistent with spin–orbit coupling, with no atom moved.", "Coordinates of k are in the reciprocal axes of the conventional cell.", "The remaining notes are on the crystal's structure and ground state.", "Without spin–orbit coupling, the gap in r²SCAN+rVV10 of a halide of Tl or Pb is typically about 10% too narrow.", "With spin–orbit coupling a gap in r²SCAN+rVV10 is usually too narrow, so it needn't be nearer the real one than the gap without."], "caution": "The crystal's structure or ground state is in some doubt; see the notes after the results.", "structure": {"cell": {"a": 8.182, "b": 7.969, "c": 6.84, "beta": 117.88}, "sites": [["Tl", "2a", 0, 0, 0], ["Tl", "4b", -0.0006, 0.2529, 0.5354], ["Ge", "2a", 0.5028, 0, 0.0592], ["F", "2a", 0.0611, 0, 0.3725], ["F", "2a", 0.3708, 0, 0.2126], ["F", "2a", 0.6399, 0, 0.9182], ["F", "4b", 0.1475, 0.3384, 0.2468], ["F", "4b", 0.3533, 0.1606, 0.8799]], "relaxed_in": "r²SCAN+rVV10", "starting_structure": "a calculated one from the Alexandria database"}, "values": {"r²SCAN_gap_without_the_coupling_eV": 3.67, "r²SCAN_gap_with_the_coupling_eV": 3.53, "valence_top_at": "near k = (0.02, 0.44, 0)", "conduction_bottom_at": "near k = (1, 0, −0.38)", "valence_spin_splitting_meV": 4, "conduction_spin_splitting_meV": 2}, "ground_state": {"method": "r²SCAN+rVV10", "program": "dft", "energy_above_hull_meV_per_atom": 36, "magnetic_order": "none"}, "notes_on_the_results": {"notes": ["Without the coupling, neither edge is a threefold level that lies clear of the other bands, so no split-off energy is given.", "Spins at the valence edge: the band's two branches lie 4.4 meV apart. The edge is a valley away from the k-points at which time reversal makes them meet, so it has no linear coefficient.", "Spins at the conduction edge: the band's two branches lie 1.5 meV apart. The edge lies 0.130 Å⁻¹ from the zone-boundary point k = (1, 0, −0.5), where time reversal makes them meet, and 15 meV lower than the band there. That is more than the splitting, so the edge has been moved by something else, and no linear coefficient describes it. Close to that point the band's branches part by 2αk, with α of 0.08 eV Å roughly along [3 0 −1] and next to nothing across it, which doesn't count as the edge's.", "The remaining notes are on the crystal's structure and ground state.", "Another structure of this formula, one from the Materials Project in space group P4/mbm, lies 16 meV per atom below the crystal."]}, "run_times": {"this_property": ["r²SCAN single point, 2 runs (11 atoms): 14 s (45 k-points) and 29 s (192 k-points) on 4 vCPUs (Intel Xeon).", "r²SCAN single point with band energies (11 atoms, 45 k-points, bands at 119 k-points): 6 s on 16 vCPUs (AMD EPYC).", "r²SCAN single point with band energies, 3 runs (11 atoms, 45 k-points): from 10 s (bands at 17 k-points) to 18 s (bands at 28 k-points) on 4 vCPUs (Intel Xeon), summing to 45 s.", "r²SCAN+SOC single point with band energies (11 atoms, 45 k-points, with a search for the band edges over many further k-points): 15 s on 16 vCPUs (AMD EPYC).", "Together these used 11 vCPU-minutes."]}}